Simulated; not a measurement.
{"formula": "Hf4AlC3", "space_group": "P6_3/mmc", "property": "orbital make-up of the electronic states", "method": {"name": "r²SCAN, with Löwdin's projections of the states", "program": "our DFT code", "known_error": "In our tests on 61 crystals, our DFT code and VASP agreed within 0.05 eV on a centre and 1 point on a share nine times in ten, but another choice of orbitals often changes a share by 10 to 60% of itself, and typically moves a centre by 0.1 eV, or by 0.3 for an early metal's d and 0.7 for a metal's p."}, "notes": ["Our DFT code projects the states on free atoms' orbitals, made orthogonal by Löwdin's method, and our own script averages over energy, so counts and shares are approximate.", "A shell's centre is the mean energy of the middle 80% of its filled states, over all its element's atoms, and its marks are the means around their 10% and 90% points. Its count includes its share of the bonds, so a formally empty shell has one too.", "Energies are from the Fermi level, and states are counted down to −17 eV. A shell may have gaps between its marks, so its centre is a mean and needn't be a level. Weight in a distant band can pull a mark far out, and the centre too.", "Densities of states are of both spins, and are converged to about 5%, except beside narrow peaks and in dips. Those at the Fermi level are averaged over about 0.1 eV, so beside a steep edge they take in its tail.", "The rest of the states lies in shells that aren't named, such as most elements' outer s, or in no orbital, as between the atoms. Most metals' empty p shells aren't projected on, so their neighbours' counts and shares take in part of that weight.", "These states are calculated without spin–orbit coupling, which would split Hf 5d."], "values": {"filled_shells": {"Hf 5d": {"electrons_per_atom": 2.8, "centre_eV": null, "lower_mark_eV": null, "upper_mark_eV": -0.9}, "Al 3p": {"electrons_per_atom": 2.3, "centre_eV": -2.23, "lower_mark_eV": -5.9, "upper_mark_eV": -0.8}, "C 2p": {"electrons_per_atom": 3.3, "centre_eV": -3.3, "lower_mark_eV": -5.2, "upper_mark_eV": -1.9}}, "states_at_the_fermi_level_per_eV_per_atom": 0.16, "mean_states_per_eV_per_atom_in_ranges_from_the_fermi_level": {"−1.5 to 0 eV": 0.37, "−0.3 to 0 eV": 0.17, "0 to 0.3 eV": 0.19, "0 to 1.5 eV": 0.24}, "shares_at_the_fermi_level_percent": {"Hf 5d": 75, "Al 3p": 11, "C 2p": 7, "the rest": 6}, "states_at_the_fermi_level_per_eV_per_atom_of_its_element": {"Hf 5d": 0.24, "Al 3p": 0.14, "C 2p": 0.031}}, "structure": {"cell": {"a": 3.287, "c": 24.914}, "sites": [["Hf", "4e", 0, 0, 0.1563], ["Hf", "4f", "1/3", "2/3", 0.0519], ["Al", "2c", "1/3", "2/3", 0.25], ["C", "2a", 0, 0, 0], ["C", "4f", "1/3", "2/3", 0.6097]], "relaxed_in": "r²SCAN", "starting_structure": "a calculated one from the Open Quantum Materials Database"}, "ground_state": {"method": "r²SCAN", "program": "our DFT code", "energy_above_hull_meV_per_atom": 0, "magnetic_order": "none"}, "notes_on_the_results": {"notes": ["Part of Hf 5d lies far down, among the s bands, which pull its lower mark down to −9.3 eV, and can pull its centre too, which comes out at −3.41 eV, so neither is given as a value.", "Within 1.5 eV of the Fermi level the density of states, per eV and atom and averaged over about 0.1 eV, is highest (0.88) at −1.15 eV. It stays above half of that from −1.43 to −0.98 eV. Within 1.5 eV of the Fermi level it is lowest (0.16) at the Fermi level."]}, "run_times": {"this_property": ["Our DFT code, r²SCAN single point with density of states (16 atoms, 432 k-points, 1,587-point k-mesh for the density of states): 28 s on 16 vCPUs (AMD EPYC)."]}}